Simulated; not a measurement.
{"defect": "N in place of O", "place": "1.1 Å into the amorphous Al₂O₃ from interface 2, the N face, (000-1), of GaN under Al₂O₃", "stack": "Al₂O₃ on GaN(0001)", "series": ["N on the O site of amorphous Al₂O₃ in a stack of Al₂O₃ on GaN(0001), by its depth at interface 2, the N face, (000-1), of GaN under Al₂O₃"], "model": "The clean cell has 285 atoms and is 11.5 × 11.5 Å in the plane. It repeats 13 Å of GaN and 11 Å of amorphous Al₂O₃, with no vacuum. The cell is a periodic stack of 13 Å of GaN(0001), at its own r²SCAN lattice in the plane, and 11 Å of amorphous Al₂O₃, of about 3.2 g/cm³. The channel's two faces have 14 Ga–O, 12 N–Al, 3 N–H and 1 Ga–H bonds. The film has just enough oxygen to close every shell. The learned potentials NEP89 and PET-MAD melted the film and cooled it over about 110 ps, with restraints that kept the faces' chosen bonds, the layers and a small dipole, and hindered its crystallising. It was chosen from several such quenches for a clean gap and a weak field in the channel, in r²SCAN. r²SCAN made and undid 24 defects in it, to let it settle, and relaxed its atoms and its period. A real interface has many local structures, and this is only one model. The disorder of so small a cell leaves a built-in field of about 0.9 V/nm in the film, in HSE06, which shifts its levels with depth. The Al₂O₃ has partly ordered, following the crystal, with its O in five planes, so it is no true glass, though its band edges are taken as the glass's.", "method": "Plane-wave PAW DFT in our DFT code, with waves that fade out about a cutoff of 510 eV and end at 561, the one k-point (¼, ¼, ¼) and 0.01 eV of Gaussian smearing. The meta-GGA r²SCAN and the screened hybrid HSE06 each relaxed all the atoms, at a fixed lattice. The learned potential PET-MAD, which knows no charge, relaxed 48 starts near this site and proposed 12 forms. Rough neutral single points, and then the relaxed states' orbitals, suggested which charges could be stable with the Fermi level between about -1.3 and 4.1 eV on HSE06's scale below. No charge past ±4 was tried, nor past ±2 in a cell that differs from the clean one only by an O atom or an added H. This case is an exception, as its search went on to +5. r²SCAN relaxed the likeliest forms, and some that were built by rule, with the charge +5, +3, +2, +1, 0 or −1. In each charge that it held, it also relaxed any new form among the lowest two that another learned potential found from those forms and 32 or more distortions. That search had two rounds, whose starts and forms are counted together, repeats included. The second had more and other distortions, and handed up to twice as many forms to r²SCAN. There were also starts with the guest bonded to nearby O atoms, as nitrite, sulfite or selenite, and with any H of its own as a proton beside it. In the end, in the model of the images, one Gaussian and its dipole were replaced, unless that gave a lower energy, by three Gaussian charges of either sign, at the defect's centre and 4 Å above and below it, which add up to its own and are fitted to the far atoms' potential. The forms were then ranked again. HSE06 relaxed the lowest of them and further starts, with the charge +5, +4, +3, +2, +1, 0 or −1. Each charge's lowest state was then solved again, in every functional, with a free spin and a search for lower electronic states. A charge counts only if it stays at the defect. Its periodic images are removed by this study's own solution of Komsa and Pasquarello's model, with a Gaussian charge and a fitted dipole between layers of calculated permittivity, lined up at the far atoms. As a check, HSE06 relaxed each state again in a cell of twice the area, without that search. A layer's band edges are calculated apart, in the same functional on a k-mesh, and lined up by the potential at its inner atoms. They are the bulk material's, and lack a thin layer's confinement, though a monolayer's are those of the lone sheet. A crystal's have r²SCAN's shift from spin–orbit coupling, which nothing else has, and a glass's lie in the tails of its bands. No energy has vibrations or temperature.", "known_errors": "Against 10 measured levels of dangling bonds at Si and SiC under SiO₂, HSE06 was 0.58 eV off on average (28% of the gap). That failed our check, as it did no better between like cases than predicting no change. On Si its +1/0 levels were on average 0.31 eV too low (28%), and its 0/−1 levels 0.13 eV too high (12%). On SiC those of a C adatom over a second-layer C, which may not be the measured centre, were 2.01 eV too high (62%). On the hollow site, which was tried afterwards, its +1/0 level was 0.43 eV too low (13%), and its 0/−1 level 0.92 eV too high (28%). Against 46 measured levels of main-group defects in bulk crystals, placed in the middle of such stacks' channels, HSE06 gave a value for 43, and was 0.13 eV off on average (7% of the gap). That missed our marks, but beat predicting no change between like cases. Against 24 measured levels of transition metals placed likewise, HSE06 was 0.18 eV off on average (13% of the gap). That passed our check. Against 9 measured levels in insulators, which are less surely assigned, HSE06 gave a value for 7, and was 0.54 eV off on average (8% of the insulator's calculated gap), mostly too low. That missed our marks, but beat predicting no change between like cases. Against 36 measured valence offsets at insulators, HSE06 was 0.73 eV off on average (36% of their size), mostly too low. That missed our marks, but beat predicting no change between like cases. HSE06's isotropic hyperfine couplings were a median of 22% from 9 measured ones. That missed our marks, but beat predicting no change between like cases. This stack's HSE06 barrier for holes from GaN into amorphous Al₂O₃, at its (0001) face, is 0.65 eV (60%) under the median of 5 laboratories' measurements, which span 1.4 eV. This stack's HSE06 barrier for holes from GaN into amorphous Al₂O₃, at its (000-1) face, is 0.56 eV (28%) under one laboratory's measurement. This stack's HSE06 barrier for electrons from GaN into amorphous Al₂O₃, at its (0001) face, is 0.40 eV (18%) under one laboratory's measurement. A 4×4 k-mesh moved r²SCAN's formation energies of seven defects by up to 0.03 eV (about 1%) in a stack on Si that is 12 Å wide, and a Si vacancy's by 0.18 eV (about 5%) in one of 11 Å. The search for forms had one round unless the method says two, and it can miss a lower one, above all in a glass. After one round, a harder search put some charge over 0.1 eV lower in r²SCAN in 18 of 70 random defects, by 0.55 eV on average (19% of those formation energies) and up to 1.3. After two, a third round did so in 8 of 50 others, by 0.47 eV on average (23% of those formation energies) and up to 1.0. A state with fewer than two unpaired electrons had our DFT code's light search for lower electronic states, and its standard one lowered none of 180 such states. In 139 defects, VASP's r²SCAN levels on the same structures differed by 0.02 eV on average (0.8% of the first layer's HSE06 gap).", "notes": ["In HSE06 these atoms have left their sites in the clean stack, by up to 1.6 Å: in charge +5, +4, +3 and +2, N286 and O216. The energies and levels of such a charge include that rearrangement.", "In HSE06's charge +5, +4 and +3 the stack has rebonded well beyond the defect, and an atom over 5 Å away has moved by over 1 Å. Its energy and levels include that rearrangement.", "A cell of twice the area moves HSE06's energy of charge +5 by +0.26 eV, so the values aren't converged to better than that.", "In a cell of twice the area, charge +5 and +4 relaxed to other bonds, which is part of its change there.", "The defect may have further levels in its own layer's wider gap, since a charge whose orbital lies in the bands of GaN can't be kept on it here.", "A level within about 1 eV of an edge of amorphous Al₂O₃ may be that of a carrier which the glass traps by itself, beside the defect.", "In charge +5 it lies 0.1 Å into the amorphous Al₂O₃ from interface 2, the N face, (000-1), of GaN under Al₂O₃.", "At a level outside the gap of GaN, one of the two charges would in time give its carrier to those bands. It stays at the defect here, since this thin cell's gap is wider or its own atoms hold it.", "In HSE06's charge +5 and +4 two anions have bonded to each other as N₂: the added N and the nitride's own N11. In +5 that molecule is free (1.10 Å), and in +4 (1.17 Å) N11 keeps one of its three bonds to Ga. So those energies and levels include taking an N out of the nitride, and neither is nitrite."], "conventions": "Edges, levels and orbitals count from each functional's own valence edge of GaN, where that layer comes nearest to the defect. A formation energy has the Fermi level there, and exchanges atoms with N₂ molecules and O₂ molecules. Atoms keep their numbers in the clean stack. The near atoms' places count from the defect's centre, with z across the layers. Each is at its periodic image nearest that, so a bond may cross the cell's edge. An IAO charge is an atom's charge in our DFT code's intrinsic atomic orbitals. A distortion includes any shift of whole layers against each other, which so small a cell can exaggerate.", "the_site_in_the_clean_stack_in_HSE06": {"atoms": [{"atom": "O187", "bonds_angstrom": ["Al 1.768", "Al 1.809", "Al 1.840"], "bond_angles_degrees": [116.6, 117.4, 123.2], "iao_charge": -0.88}]}, "band_edges_eV": {"HSE06": {"GaN": {"valence": 0.0, "conduction": 3.21}, "amorphous Al₂O₃": {"valence": -1.33, "conduction": 4.11}}, "HISS": {"GaN": {"valence": 0.0, "conduction": 4.06}, "amorphous Al₂O₃": {"valence": -1.59, "conduction": 4.91}}, "TASK": {"GaN": {"valence": 0.0, "conduction": 3.11}, "amorphous Al₂O₃": {"valence": -1.15, "conduction": 4.96}}, "r²SCAN": {"GaN": {"valence": 0.0, "conduction": 2.36}, "amorphous Al₂O₃": {"valence": -1.06, "conduction": 3.31}}, "G₀W₀ from HSE06, in the bulk crystal, on HSE06's scale, with no like correction to the defect's levels": {"known_error": "G₀W₀'s edges aren't shown to be better than the hybrids'. It has no vertex terms or vibrations, its gap of Si is 1.41 eV, or 26% over the 1.12 measured at room temperature, and a start from r²SCAN made seven crystals' gaps 6 to 15% narrower.", "GaN": {"valence": -0.8, "conduction": 3.11}}}, "lowest held charges as the Fermi level rises through the gap of GaN": {"HSE06": ["+4", "+3", "+2", "0", "−1"], "HISS": ["+4", "+2", "0", "−1"], "TASK": ["0", "−1"], "r²SCAN": ["0", "−1"]}, "charge_transition_levels": [{"charges": "+5/+4", "eV": {"HSE06": -0.48, "HISS": -0.18, "TASK": -0.92}, "against GaN": {"under the valence edge": ["HSE06", "HISS", "TASK"]}, "in_HSE06": {"both_charges_can_be_the_lowest": true, "mass_weighted_distortion_angstrom_root_u": 4.0, "note": "The two charges differ in their bonds, so the distortion and any relaxation energy include that rebonding, which may have a barrier.", "from the edges of GaN, eV": {"over_valence": -0.48, "under_conduction": 3.69}, "from the edges of amorphous Al₂O₃, eV": {"over_valence": 0.85, "under_conduction": 4.59}, "at the fixed atoms of charge +5": {"vertical_level_eV": 1.32, "relaxation_energy_eV": 1.79}, "eV in a cell of twice the area": -0.61}}, {"charges": "+4/+3", "eV": {"HSE06": 0.23, "HISS": 0.69, "TASK": -0.31}, "against GaN": {"in the gap": ["HSE06", "HISS"], "under the valence edge": ["TASK"]}, "in_HSE06": {"both_charges_can_be_the_lowest": true, "mass_weighted_distortion_angstrom_root_u": 13.2, "note": "The two charges differ in their bonds, so the distortion and any relaxation energy include that rebonding, which may have a barrier.", "note_on_the_distortion": "Its largest move is O217's, about 7 Å from the defect, and may be a rearrangement of the stack's own. The atoms within 5 Å of the defect give 6.8 Å√u.", "from the edges of GaN, eV": {"over_valence": 0.23, "under_conduction": 2.98}, "from the edges of amorphous Al₂O₃, eV": {"over_valence": 1.56, "under_conduction": 3.88}, "at the fixed atoms of charge +4": {"vertical_level_eV": 1.3, "relaxation_energy_eV": 1.07}, "eV in a cell of twice the area": 0.19}}, {"charges": "+3/+2", "eV": {"HSE06": 0.36, "HISS": 0.66, "TASK": -0.32, "r²SCAN": -0.45}, "against GaN": {"in the gap": ["HSE06", "HISS"], "under the valence edge": ["TASK", "r²SCAN"]}, "in_HSE06": {"both_charges_can_be_the_lowest": true, "mass_weighted_distortion_angstrom_root_u": 8.2, "note": "The two charges differ in their bonds, so the distortion and any relaxation energy include that rebonding, which may have a barrier.", "note_on_the_distortion": "Its largest move is O246's, about 6 Å from the defect, and may be a rearrangement of the stack's own. The atoms within 5 Å of the defect give 3.7 Å√u.", "from the edges of GaN, eV": {"over_valence": 0.36, "under_conduction": 2.86}, "from the edges of amorphous Al₂O₃, eV": {"over_valence": 1.68, "under_conduction": 3.76}, "at the fixed atoms of charge +3": {"vertical_level_eV": 1.71, "relaxation_energy_eV": 1.35}, "eV in a cell of twice the area": 0.17}}, {"charges": "+2/+1", "eV": {"HSE06": 0.69, "HISS": 1.11, "TASK": -0.49, "r²SCAN": 0.0}, "against GaN": {"in the gap": ["HSE06", "HISS", "r²SCAN"], "under the valence edge": ["TASK"]}, "in_HSE06": {"both_charges_can_be_the_lowest": false, "mass_weighted_distortion_angstrom_root_u": 12.8, "note": "The two charges differ in their bonds, so the distortion and any relaxation energy include that rebonding, which may have a barrier.", "from the edges of GaN, eV": {"over_valence": 0.69, "under_conduction": 2.52}, "from the edges of amorphous Al₂O₃, eV": {"over_valence": 2.01, "under_conduction": 3.42}, "at the fixed atoms of charge +2": {"vertical_level_eV": 2.34, "relaxation_energy_eV": 1.66}, "eV in a cell of twice the area": 0.8}}, {"charges": "+2/0", "eV": {"HSE06": 0.65, "HISS": 0.97, "TASK": -0.33, "r²SCAN": -0.07}, "against GaN": {"in the gap": ["HSE06", "HISS"], "under the valence edge": ["TASK", "r²SCAN"]}, "in_HSE06": {"both_charges_can_be_the_lowest": true, "mass_weighted_distortion_angstrom_root_u": 14.9, "note": "The two charges differ in their bonds, so the distortion and any relaxation energy include that rebonding, which may have a barrier.", "from the edges of GaN, eV": {"over_valence": 0.65, "under_conduction": 2.56}, "from the edges of amorphous Al₂O₃, eV": {"over_valence": 1.97, "under_conduction": 3.46}, "eV in a cell of twice the area": 0.7}}, {"charges": "+1/0", "eV": {"HSE06": 0.61, "HISS": 0.84, "TASK": -0.18, "r²SCAN": -0.15}, "against GaN": {"in the gap": ["HSE06", "HISS"], "under the valence edge": ["TASK", "r²SCAN"]}, "in_HSE06": {"both_charges_can_be_the_lowest": false, "mass_weighted_distortion_angstrom_root_u": 5.4, "note": "The two charges differ in their bonds, so the distortion and any relaxation energy include that rebonding, which may have a barrier.", "from the edges of GaN, eV": {"over_valence": 0.61, "under_conduction": 2.6}, "from the edges of amorphous Al₂O₃, eV": {"over_valence": 1.94, "under_conduction": 3.5}, "eV in a cell of twice the area": 0.6}}, {"charges": "0/−1", "eV": {"HSE06": 1.93, "HISS": 2.34, "TASK": 1.36, "r²SCAN": 1.42}, "against GaN": {"in the gap": ["HSE06", "HISS", "TASK", "r²SCAN"]}, "in_HSE06": {"both_charges_can_be_the_lowest": true, "mass_weighted_distortion_angstrom_root_u": 1.4, "from the edges of GaN, eV": {"over_valence": 1.93, "under_conduction": 1.28}, "from the edges of amorphous Al₂O₃, eV": {"over_valence": 3.26, "under_conduction": 2.18}, "at the fixed atoms of charge 0": {"vertical_level_eV": 2.9, "relaxation_energy_eV": 0.97}, "at the fixed atoms of charge −1": {"vertical_level_eV": 0.99, "relaxation_energy_eV": 0.94}, "eV in a cell of twice the area": 1.93}}], "U = E(q+1) + E(q−1) − 2E(q), in eV, by q": {"+4": {"HSE06": 0.71, "HISS": 0.87, "TASK": 0.61}, "+3": {"HSE06": 0.12, "HISS": -0.03, "TASK": -0.01}, "+2": {"HSE06": 0.33, "HISS": 0.45, "TASK": -0.17, "r²SCAN": 0.46}, "+1": {"HSE06": -0.08, "HISS": -0.26, "TASK": 0.31, "r²SCAN": -0.15}, "0": {"HSE06": 1.32, "HISS": 1.5, "TASK": 1.53, "r²SCAN": 1.57}}, "charge_states": [{"charge": "+5", "formation_energy_eV": {"HSE06": 3.39}, "in_HSE06": {"net_spin_moment_mu_B": 0, "atoms": [{"atom": "N286", "bonds_angstrom": {"N11": 1.098}, "iao_charge": 0.16}, {"atom": "N11", "bonds_angstrom": {"N286": 1.098}, "iao_charge": 0.07, "iao_charge_in_the_clean_stack": -0.87}, {"atom": "Ga25", "bonds_angstrom": {"N7": 1.879, "N40": 1.888, "N10": 1.892}, "bond_angles_degrees": [114.6, 118.9, 121.4], "iao_charge": 0.88, "iao_charge_in_the_clean_stack": 0.84}, {"atom": "Ga26", "bonds_angstrom": {"N41": 1.848, "N8": 1.865, "N12": 1.882}, "bond_angles_degrees": [117.0, 120.2, 121.0], "iao_charge": 0.87, "iao_charge_in_the_clean_stack": 0.83}, {"atom": "Ga29", "bonds_angstrom": {"N13": 1.864, "N14": 1.88, "N44": 1.888}, "bond_angles_degrees": [113.3, 120.2, 124.1], "iao_charge": 0.88, "iao_charge_in_the_clean_stack": 0.84}, {"atom": "Al251", "bonds_angstrom": {"O250": 1.718, "O285": 1.753, "O219": 1.826, "O198": 1.835}, "bond_angles_degrees": [88.0, 88.3, 96.7, 119.2, 127.3, 136.7], "iao_charge": 1.35, "iao_charge_in_the_clean_stack": 1.26}, {"atom": "O181", "bonds_angstrom": {"Al196": 1.807, "Al209": 1.847, "Al252": 1.861}, "bond_angles_degrees": [101.2, 108.3, 134.0], "iao_charge": -0.88, "iao_charge_in_the_clean_stack": -0.89}, {"atom": "Al213", "bonds_angstrom": {"O152": 1.763, "O212": 1.793, "O155": 1.806, "O238": 1.829}, "bond_angles_degrees": [99.9, 107.4, 109.1, 110.2, 114.4, 115.5], "iao_charge": 1.34, "iao_charge_in_the_clean_stack": 1.32}], "new_bonds_angstrom": {"N11–N286": 1.1, "O155–Al213": 1.81, "O181–Al209": 1.85, "Al195–O217": 1.89, "Al203–O246": 1.84, "Al208–O216": 1.82, "Al214–O238": 2.08, "O219–Al251": 1.83, "Al226–O260": 1.88}, "broken_bonds_angstrom": {"N11–Ga25": 2.51, "N11–Ga26": 2.67, "N11–Ga29": 2.38, "N11–Al251": 2.97, "O181–Al213": 3.15, "O185–Al255": 2.46, "Al189–O246": 3.0, "Al195–O264": 2.97, "Al203–O260": 3.18, "O216–Al236": 3.04, "Al220–O282": 2.98, "O237–Al240": 2.81, "O238–Al279": 2.5, "O267–Al275": 2.59}, "largest_move_of_a_host_atom_angstrom": {"within 5 Å": 1.45, "beyond": 1.16}, "localised_orbitals": [{"eV": 0.78, "spin": "both", "filling": 0.0, "share_on_the_near_atoms": 0.84, "largest_shares": {"N286": 0.39, "N11": 0.34}}, {"eV": 1.07, "spin": "both", "filling": 0.0, "share_on_the_near_atoms": 0.89, "largest_shares": {"N286": 0.39, "N11": 0.35}}], "included_correction_for_periodic_images_eV": 2.97, "near_atoms_angstrom": {"N286": [-0.35, -0.98, 1.01], "O216": [0.2, 0.05], "Al183": [-1.45, 1.23, 0.08], "Al208": [1.76, 0.91, 0.34], "O264": [1.91, -0.69, -0.08], "N11": [-0.26, -1.66, 1.87], "O184": [-1.49, 1.18, -1.77], "N12": [-1.41, 1.37, 2.03], "N14": [1.81, 0.74, 2.21], "Al251": [-0.59, -2.78, -0.86], "O198": [-2.16, -2.17, -0.15], "O250": [-0.7, -1.94, -2.35], "O285": [0.99, -3.24, -0.25], "O237": [1.5, -0.11, -3.07], "Ga29": [1.82, -1.03, 2.85], "O269": [2.49, 2.55, -0.02], "Ga26": [-2.17, -0.11, 2.92], "N13": [2.67, -2.44, 1.99], "N8": [-3.6, -0.96, 2.08], "O219": [-1.15, -4.48, -0.49], "Ga25": [-1.03, -3.87, 2.78], "N44": [1.35, -1.17, 4.67], "N41": [-1.79, -0.41, 4.7], "N7": [-2.69, -4.01, 1.92], "N10": [0.45, -4.81, 2.06], "N40": [-0.9, -3.5, 4.62], "Al209": [3.34, -2.14, -5.26], "Al252": [3.99, -4.92, -5.03], "O181": [4.26, -3.47, -6.16], "O238": [-4.27, -3.04, -6.88], "Al196": [4.05, -3.2, -7.94], "Al213": [-4.72, -4.62, -7.69], "O212": [-5.44, 5.47, -6.59], "O155": [-3.31, -4.82, -8.8], "O152": [5.29, -4.41, -8.66]}}, "change of HSE06's formation energy in a cell of twice the area, eV": 0.26}, {"charge": "+4", "formation_energy_eV": {"HSE06": 2.92}, "in_HSE06": {"net_spin_moment_mu_B": 1, "atoms": [{"atom": "N286", "bonds_angstrom": {"N11": 1.171, "Al251": 2.11, "Al183": 2.287}, "bond_angles_degrees": [113.7, 120.0, 120.7], "iao_charge": -0.09}, {"atom": "N11", "bonds_angstrom": {"N286": 1.171, "Ga26": 2.188}, "bond_angles_degrees": [108.0], "iao_charge": -0.12, "iao_charge_in_the_clean_stack": -0.87}, {"atom": "Ga25", "bonds_angstrom": {"N7": 1.881, "N10": 1.894, "N40": 1.902}, "bond_angles_degrees": [113.9, 118.9, 119.4], "iao_charge": 0.88, "iao_charge_in_the_clean_stack": 0.84}, {"atom": "Ga29", "bonds_angstrom": {"N13": 1.867, "N14": 1.883, "N44": 1.908}, "bond_angles_degrees": [110.8, 117.9, 123.9], "iao_charge": 0.9, "iao_charge_in_the_clean_stack": 0.84}, {"atom": "Al251", "bonds_angstrom": {"O250": 1.741, "O285": 1.773, "O198": 1.861, "O219": 1.875, "N286": 2.11}, "iao_charge": 1.33, "iao_charge_in_the_clean_stack": 1.26}, {"atom": "O181", "bonds_angstrom": {"Al209": 1.857, "Al252": 1.867}, "bond_angles_degrees": [100.4, 108.7, 133.9], "iao_charge": -0.88, "iao_charge_in_the_clean_stack": -0.89}, {"atom": "Al213", "bonds_angstrom": {"O152": 1.765, "O212": 1.793, "O155": 1.808, "O238": 1.83}, "bond_angles_degrees": [99.1, 107.5, 108.6, 110.9, 114.3, 116.2], "iao_charge": 1.33, "iao_charge_in_the_clean_stack": 1.32}, {"atom": "O185", "bonds_angstrom": {"Al204": 1.806, "Al236": 1.806, "Al262": 1.933}, "bond_angles_degrees": [100.1, 123.1, 128.8], "iao_charge": -0.88, "iao_charge_in_the_clean_stack": -0.91}], "new_bonds_angstrom": {"N11–N286": 1.17, "O155–Al213": 1.81, "O181–Al209": 1.86, "Al183–N286": 2.29, "O185–Al236": 1.81, "Al195–O217": 1.92, "Al203–O246": 1.85, "Al208–O216": 1.82, "Al214–O238": 2.09, "O219–Al251": 1.87, "Al226–O260": 1.9, "Al251–N286": 2.11}, "broken_bonds_angstrom": {"N11–Ga25": 2.72, "N11–Ga29": 2.39, "N11–Al251": 2.79, "O181–Al213": 3.14, "O185–Al255": 2.46, "Al189–O246": 2.99, "Al195–O264": 2.78, "Al203–O260": 3.12, "O216–Al236": 3.02, "Al220–O282": 2.98, "O237–Al240": 2.79, "O238–Al279": 2.45, "O267–Al275": 2.6}, "largest_move_of_a_host_atom_angstrom": {"within 5 Å": 1.5, "beyond": 1.18}, "hirshfeld_spins": {"N11": 0.4, "N286": 0.31}, "hyperfine_couplings_MHz": [{"atom": "Ga26", "isotope": "Ga-69", "isotropic": 34.9, "principal_values": [15.0, 15.8, 74.1]}, {"atom": "Al183", "isotope": "Al-27", "isotropic": 46.2, "principal_values": [38.4, 38.7, 61.6]}, {"atom": "N11", "isotope": "N-14", "isotropic": 12.5, "principal_values": [-12.1, -11.0, 60.5]}, {"atom": "Al251", "isotope": "Al-27", "isotropic": 45.6, "principal_values": [40.0, 40.3, 56.6]}], "localised_orbitals": [{"eV": 0.93, "spin": "down", "filling": 0.0, "share_on_the_near_atoms": 0.86, "largest_shares": {"N11": 0.34, "N286": 0.28, "Ga26": 0.06, "Al183": 0.06}}, {"eV": 1.14, "spin": "up", "filling": 0.0, "share_on_the_near_atoms": 0.86, "largest_shares": {"N286": 0.39, "N11": 0.3}}, {"eV": 1.37, "spin": "down", "filling": 0.0, "share_on_the_near_atoms": 0.84, "largest_shares": {"N286": 0.38, "N11": 0.3}}], "included_correction_for_periodic_images_eV": 1.91, "near_atoms_angstrom": {"N286": [-0.5, -0.98, 0.67], "Al183": [-1.37, 1.05, 0.1], "O216": [0.23, 1.77], "Al208": [1.81, 0.93, 0.36], "N11": [-0.47, -1.32, 1.79], "O264": [2.23, -0.61, -0.08], "O184": [-1.47, 1.13, -1.77], "Al251": [-0.55, -2.6, -0.69], "N12": [-1.41, 1.38, 2.04], "N14": [1.79, 0.73, 2.22], "O250": [-0.68, -1.93, -2.29], "O198": [-2.29, -2.18, -0.2], "O285": [1.06, -3.19, -0.23], "O237": [1.5, -0.1, -3.05], "Ga29": [1.7, -1.06, 2.78], "Ga26": [-2.02, -0.21, 2.87], "O269": [2.5, 2.58, -0.02], "Al236": [-0.67, 2.31, -2.79], "N13": [2.67, -2.45, 1.99], "O219": [-1.11, -4.37, -0.46], "O185": [1.73, -4.38], "Ga25": [-1.0, -3.81, 2.74], "N44": [1.33, -1.18, 4.65], "Al262": [1.49, 0.6, -4.74], "N7": [-2.69, -4.0, 1.93], "N10": [0.46, -4.8, 2.05], "N40": [-0.89, -3.49, 4.61], "Al204": [-0.05, 2.74, -5.88], "Al209": [3.34, -2.14, -5.25], "Al252": [3.98, -4.92, -5.03], "O181": [4.26, -3.47, -6.17], "O238": [-4.24, -3.05, -6.87], "Al196": [4.04, -3.2, -7.93], "Al213": [-4.72, -4.62, -7.68], "O212": [-5.44, 5.46, -6.59], "O155": [-3.31, -4.81, -8.8], "O152": [5.29, -4.4, -8.65]}}, "change of HSE06's formation energy in a cell of twice the area, eV": 0.13}, {"charge": "+3", "formation_energy_eV": {"HSE06": 3.15, "HISS": 2.31, "r²SCAN": 5.33}, "in_HSE06": {"net_spin_moment_mu_B": 0, "atoms": [{"atom": "N286", "bonds_angstrom": {"N11": 1.255, "Al251": 1.948, "Al183": 2.181}, "bond_angles_degrees": [113.5, 120.7, 121.2], "iao_charge": -0.27}, {"atom": "N11", "bonds_angstrom": {"N286": 1.255, "Ga26": 2.0, "Ga25": 2.21}, "bond_angles_degrees": [106.8, 109.6, 128.6], "iao_charge": -0.29, "iao_charge_in_the_clean_stack": -0.87}, {"atom": "Ga29", "bonds_angstrom": {"N44": 1.871, "N14": 1.872, "N13": 1.877}, "bond_angles_degrees": [114.4, 118.1, 118.4], "iao_charge": 0.9, "iao_charge_in_the_clean_stack": 0.84}, {"atom": "Al251", "bonds_angstrom": {"O250": 1.742, "O285": 1.802, "O219": 1.88, "O198": 1.889, "N286": 1.948}, "iao_charge": 1.3, "iao_charge_in_the_clean_stack": 1.26}, {"atom": "Al182", "bonds_angstrom": {"O227": 1.715, "O268": 1.717, "O277": 1.788, "O258": 1.791}, "bond_angles_degrees": [85.8, 102.0, 104.6, 109.8, 121.5, 125.9], "iao_charge": 1.37, "iao_charge_in_the_clean_stack": 1.34}, {"atom": "O239", "bonds_angstrom": {"Al209": 1.743, "Al192": 1.865, "Al252": 1.918}, "bond_angles_degrees": [112.5, 122.7, 124.6], "iao_charge": -0.87, "iao_charge_in_the_clean_stack": -0.87}, {"atom": "O185", "bonds_angstrom": {"Al204": 1.803, "Al236": 1.804, "Al262": 1.882}, "bond_angles_degrees": [102.2, 123.3, 129.8], "iao_charge": -0.88, "iao_charge_in_the_clean_stack": -0.91}, {"atom": "Al255", "bonds_angstrom": {"O246": 1.745, "O177": 1.76, "O175": 1.802, "O232": 1.874}, "bond_angles_degrees": [90.8, 101.8, 109.9, 115.7, 116.1, 118.4], "iao_charge": 1.33, "iao_charge_in_the_clean_stack": 1.32}], "new_bonds_angstrom": {"N11–N286": 1.26, "O155–Al213": 2.13, "Al178–O217": 1.99, "Al183–N286": 2.18, "Al203–O246": 2.23, "Al208–O216": 1.78, "O219–Al251": 1.88, "Al251–N286": 1.95, "Al259–O266": 2.21}, "broken_bonds_angstrom": {"N11–Ga29": 2.54, "N11–Al251": 2.71, "Al182–O239": 2.7, "O185–Al255": 2.45, "Al189–O246": 2.94, "O216–Al236": 2.93, "Al220–O282": 2.76, "O237–Al240": 2.69, "O267–Al275": 2.56}, "largest_move_of_a_host_atom_angstrom": {"within 5 Å": 1.6, "beyond": 1.2}, "localised_orbitals": [{"eV": 1.35, "spin": "both", "filling": 0.0, "share_on_the_near_atoms": 0.89, "largest_shares": {"N286": 0.41, "N11": 0.28}}], "included_correction_for_periodic_images_eV": 1.1, "near_atoms_angstrom": {"N286": [-0.64, -1.12, 0.72], "Al183": [-1.34, 0.87, 0.17], "O216": [0.24, 1.65, 0.05], "Al208": [1.84, 0.92, 0.36], "O184": [-1.47, 1.07, -1.72], "N11": [-0.72, -1.53, 1.91], "O264": [2.5, -0.58, -0.26], "Al251": [-0.59, -2.56, -0.59], "N12": [-1.43, 1.34, 2.06], "N14": [1.77, 0.66, 2.19], "O250": [-0.65, -1.94, -2.22], "O237": [1.33, 0.09, -2.83], "O198": [-2.41, -2.17, -0.29], "O285": [1.04, -3.22, -0.2], "Ga29": [1.59, -1.09, 2.85], "Ga26": [-1.98, -0.31, 2.87], "Al236": [-0.63, 2.28, -2.68], "O269": [2.47, 2.59, 0.09], "N13": [2.6, -2.44, 2.04], "O219": [-1.14, -4.35, -0.42], "Ga25": [-1.0, -3.6, 2.64], "O185": [1.84, -4.32], "Al262": [1.33, 0.59, -4.63], "O246": [-0.49, -0.79, -4.88], "N44": [1.28, -1.19, 4.69], "O175": [-2.69, 1.21, -4.22], "O268": [0.46, -3.21, -4.13], "Al192": [3.74, -3.42, -2.39], "Al255": [-1.65, 0.39, -5.44], "O277": [2.51, -4.7, -2.3], "Al182": [1.47, -4.55, -3.75], "O258": [0.06, 5.61, -3.03], "Al209": [3.54, -1.73, -5.1], "Al204": [2.82, -5.84], "O239": [3.78, -3.23, -4.25], "O232": [-1.04, 1.63, -6.7], "O177": [-2.85, -0.21, -6.59], "O227": [2.43, -5.32, -4.95], "Al252": [4.23, -4.87, -5.14]}}, "change of HSE06's formation energy in a cell of twice the area, eV": 0.09}, {"charge": "+2", "formation_energy_eV": {"HSE06": 3.5, "HISS": 2.96, "r²SCAN": 4.88}, "in_HSE06": {"net_spin_moment_mu_B": 1, "atoms": [{"atom": "N286", "bonds_angstrom": {"N11": 1.398, "Al251": 1.901, "Al183": 2.061}, "bond_angles_degrees": [109.1, 121.1, 122.6], "iao_charge": -0.44}, {"atom": "N11", "bonds_angstrom": {"N286": 1.398, "Ga26": 1.979, "Ga29": 2.053, "Ga25": 2.141}, "bond_angles_degrees": [101.4, 105.5, 105.7, 105.8, 112.1, 126.2], "iao_charge": -0.48, "iao_charge_in_the_clean_stack": -0.87}, {"atom": "Al251", "bonds_angstrom": {"O250": 1.769, "O285": 1.821, "O198": 1.872, "N286": 1.901, "O219": 1.92}, "iao_charge": 1.28, "iao_charge_in_the_clean_stack": 1.26}, {"atom": "O177", "bonds_angstrom": {"Al255": 1.76, "Al214": 1.766, "Al174": 2.208}, "bond_angles_degrees": [89.9, 126.4, 142.5], "iao_charge": -0.9, "iao_charge_in_the_clean_stack": -0.92}, {"atom": "Al200", "bonds_angstrom": {"O162": 1.781, "O278": 1.821, "O157": 1.857, "O161": 1.881, "O232": 2.044}, "iao_charge": 1.31, "iao_charge_in_the_clean_stack": 1.29}, {"atom": "Al182", "bonds_angstrom": {"O227": 1.722, "O268": 1.726, "O277": 1.788, "O258": 1.789}, "bond_angles_degrees": [85.5, 102.2, 102.6, 110.2, 123.7, 124.1], "iao_charge": 1.36, "iao_charge_in_the_clean_stack": 1.34}, {"atom": "O239", "bonds_angstrom": {"Al209": 1.763, "Al192": 1.882, "Al252": 1.922}, "bond_angles_degrees": [110.0, 122.8, 126.2], "iao_charge": -0.88, "iao_charge_in_the_clean_stack": -0.87}, {"atom": "O185", "bonds_angstrom": {"Al204": 1.797, "Al236": 1.819, "Al262": 1.833}, "bond_angles_degrees": [102.6, 123.5, 125.9], "iao_charge": -0.89, "iao_charge_in_the_clean_stack": -0.91}], "new_bonds_angstrom": {"N11–N286": 1.4, "Al174–O177": 2.21, "Al178–O217": 1.98, "Al183–N286": 2.06, "O185–Al236": 1.82, "O212–Al228": 2.11, "O219–Al251": 1.92, "Al251–N286": 1.9}, "broken_bonds_angstrom": {"N11–Al251": 2.7, "O177–Al200": 2.73, "Al182–O239": 2.6, "O185–Al255": 2.68, "O216–Al236": 2.85, "Al220–O282": 2.67, "O237–Al240": 2.7}, "largest_move_of_a_host_atom_angstrom": {"within 5 Å": 1.53, "beyond": 0.62}, "hirshfeld_spins": {"N286": 0.57, "N11": 0.17}, "hyperfine_couplings_MHz": [{"atom": "Ga29", "isotope": "Ga-69", "isotropic": 178.4, "principal_values": [160.2, 161.2, 213.9]}, {"atom": "N286", "isotope": "N-14", "isotropic": 30.2, "principal_values": [-4.6, -3.5, 98.6]}, {"atom": "O198", "isotope": "O-17", "isotropic": -27.2, "principal_values": [-44.0, -18.8, -18.7]}, {"atom": "Al251", "isotope": "Al-27", "isotropic": -21.9, "principal_values": [-23.6, -23.1, -19.0]}], "localised_orbitals": [{"eV": 2.03, "spin": "down", "filling": 0.0, "share_on_the_near_atoms": 0.91, "largest_shares": {"N286": 0.52, "N11": 0.15}}], "included_correction_for_periodic_images_eV": 0.51, "near_atoms_angstrom": {"N286": [-0.49, -1.0, 0.7], "Al183": [-1.28, 0.84, 0.2], "O216": [0.24, 1.75, 0.02], "Al208": [1.81, 0.94, 0.38], "O184": [-1.41, 1.02, -1.75], "N11": [-0.51, -1.5, 2.01], "Al251": [-0.56, -2.46, -0.52], "O264": [2.58, -0.53, -0.23], "N12": [-1.4, 1.35, 2.09], "N14": [1.76, 0.67, 2.2], "O250": [-0.58, -1.88, -2.19], "O237": [1.44, 0.11, -2.79], "O198": [-2.39, -2.16, -0.3], "Ga29": [1.36, -1.12, 2.77], "O285": [1.09, -3.19, -0.22], "Ga26": [-1.9, -0.35, 2.84], "Al236": [-0.55, 2.24, -2.67], "O269": [2.48, 2.61, 0.09], "O219": [-1.1, -4.3, -0.41], "Ga25": [-0.97, -3.5, 2.6], "O185": [0.02, 1.72, -4.32], "Al262": [1.49, 0.67, -4.6], "O268": [0.5, -3.15, -4.05], "Al192": [3.78, -3.42, -2.37], "O277": [2.54, -4.69, -2.29], "Al255": [-1.81, 0.25, -5.61], "Al182": [1.5, -4.53, -3.73], "O258": [0.08, 5.63, -3.0], "Al204": [2.72, -5.81], "Al209": [3.51, -1.71, -5.12], "O239": [3.69, -3.23, -4.24], "O232": [-1.15, 1.61, -6.71], "O177": [-3.29, -0.36, -6.35], "Al174": [-5.3, -0.36, -5.44], "O227": [2.4, -5.36, -4.94], "O278": [-3.7, 2.57, -6.78], "Al252": [4.17, -4.88, -5.1], "Al200": [-2.71, 1.7, -8.03], "Al214": [-3.99, -0.85, -7.9], "O161": [-1.46, 0.52, -8.81], "O157": [-4.03, 0.66, -8.82], "O162": [-2.68, 3.26, -8.88]}}, "change of HSE06's formation energy in a cell of twice the area, eV": -0.1}, {"charge": "+1", "formation_energy_eV": {"HSE06": 4.19, "HISS": 4.07, "r²SCAN": 4.88}, "in_HSE06": {"net_spin_moment_mu_B": 0, "atoms": [{"atom": "N286", "bonds_angstrom": {"N11": 1.601, "Al251": 1.834, "Al183": 1.949, "Al208": 1.955}, "bond_angles_degrees": [82.0, 103.2, 112.0, 115.2, 119.0, 124.6], "iao_charge": -0.73}, {"atom": "N11", "bonds_angstrom": {"N286": 1.601, "Ga29": 1.957, "Ga26": 1.968}, "bond_angles_degrees": [104.8, 105.9, 111.6], "iao_charge": -0.6, "iao_charge_in_the_clean_stack": -0.87}, {"atom": "Ga25", "bonds_angstrom": {"N7": 1.894, "N10": 1.912, "N40": 1.948}, "bond_angles_degrees": [108.7, 116.2, 118.1], "iao_charge": 0.88, "iao_charge_in_the_clean_stack": 0.84}], "new_bonds_angstrom": {"N11–N286": 1.6, "Al183–N286": 1.95, "Al208–N286": 1.95, "Al251–N286": 1.83}, "broken_bonds_angstrom": {"N11–Ga25": 2.65}, "largest_move_of_a_host_atom_angstrom": {"within 5 Å": 0.57, "beyond": 0.14}, "included_correction_for_periodic_images_eV": 0.11, "near_atoms_angstrom": {"N286": [-0.13, -0.35, 0.47], "Al208": [1.59, 0.57, 0.5], "Al183": [-1.41, 1.11, 0.26], "Al251": [-0.46, -1.94, -0.37], "N11": [-0.35, -1.25, 1.78], "O184": [-1.45, 1.08, -1.73], "O250": [-0.52, -1.72, -2.16], "O264": [2.75, -0.58, -0.16], "O216": [-0.74, 2.78, -0.08], "N12": [-1.41, 1.4, 2.16], "N14": [1.76, 0.65, 2.3], "O269": [2.0, 2.3], "O198": [-2.23, -2.19, -0.22], "O237": [1.66, 0.28, -2.71], "O285": [0.94, -3.1, -0.2], "Ga29": [1.33, -1.16, 2.78], "Ga26": [-1.82, -0.38, 2.75], "Ga25": [-1.04, -3.67, 2.62], "N10": [0.4, -4.78, 2.04], "N7": [-2.76, -3.99, 1.91], "N40": [-0.94, -3.48, 4.56]}}, "higher_forms_without_the_electronic_search": {"r²SCAN": [{"eV_higher": 0.37, "net_spin_moment_mu_B": 0, "new_bonds_angstrom": {"N11–N286": 1.61, "Al174–O177": 2.26, "Al178–O217": 2.02, "Al183–N286": 1.96, "O185–Al236": 1.84, "Al208–O216": 1.87, "Al208–N286": 2.21, "O212–Al228": 2.12, "O219–Al251": 2.09, "Al251–N286": 1.87}, "broken_bonds_angstrom": {"N11–Al251": 2.55, "O177–Al200": 2.73, "Al182–O239": 2.57, "O185–Al255": 2.64, "O216–Al236": 2.74, "Al220–O282": 2.52, "O237–Al240": 2.64}}, {"eV_higher": 1.33, "net_spin_moment_mu_B": 0, "new_bonds_angstrom": {"Al183–N286": 1.96, "Al208–N286": 1.94, "Al251–N286": 1.85}, "broken_bonds_angstrom": {"O250–Al257": 2.51}}]}}, {"charge": "0", "formation_energy_eV": {"HSE06": 4.8, "HISS": 4.91, "r²SCAN": 4.73}, "in_HSE06": {"net_spin_moment_mu_B": 1, "atoms": [{"atom": "N286", "bonds_angstrom": {"Al208": 1.848, "Al183": 1.865, "Al251": 1.871}, "bond_angles_degrees": [116.3, 117.9, 123.8], "iao_charge": -0.75}], "new_bonds_angstrom": {"Al183–N286": 1.86, "Al208–N286": 1.85, "Al251–N286": 1.87}, "largest_move_of_a_host_atom_angstrom": {"within 5 Å": 0.07}, "hirshfeld_spins": {"N286": 0.72}, "hyperfine_couplings_MHz": [{"atom": "N286", "isotope": "N-14", "isotropic": 26.5, "principal_values": [-13.1, -13.0, 105.5]}, {"atom": "Al208", "isotope": "Al-27", "isotropic": -34.3, "principal_values": [-36.1, -35.8, -30.9]}, {"atom": "Al251", "isotope": "Al-27", "isotropic": -34.9, "principal_values": [-36.1, -35.5, -33.2]}, {"atom": "Al183", "isotope": "Al-27", "isotropic": -33.0, "principal_values": [-34.0, -33.6, -31.3]}], "localised_orbitals": [{"eV": 2.54, "spin": "down", "filling": 0.0, "share_on_the_near_atoms": 0.93, "largest_shares": {"N286": 0.68}}], "included_correction_for_periodic_images_eV": 0.0, "near_atoms_angstrom": {"N286": [0.0, 0.0, 0.0], "Al208": [1.69, 0.65, 0.39], "Al183": [-1.41, 1.21, 0.17], "Al251": [-0.42, -1.82, -0.1], "O184": [-1.51, 1.22, -1.79], "N11": [-0.47, -1.76, 1.99], "O250": [-0.48, -1.71, -2.04], "N12": [-1.38, 1.3, 2.11], "N14": [1.72, 0.57, 2.23], "O264": [2.84, -0.57, -0.18], "O216": [-0.79, 2.9, -0.09], "O198": [-2.22, -2.14, -0.21], "O269": [2.05, 2.4], "O285": [0.97, -3.06, -0.15], "O237": [1.69, 0.31, -2.73], "Ga29": [1.25, -1.26, 2.73], "Ga26": [-1.78, -0.51, 2.71]}}, "change of HSE06's formation energy in a cell of twice the area, eV": 0.0, "higher_forms_without_the_electronic_search": {"r²SCAN": [{"eV_higher": 1.13, "net_spin_moment_mu_B": 1, "new_bonds_angstrom": {"Al183–O237": 1.81, "Al183–O250": 1.78, "Al183–N286": 1.76, "Al208–N286": 1.78, "Al241–O270": 2.12}, "broken_bonds_angstrom": {"N12–Al183": 4.58, "Al183–O216": 3.59, "Al183–O270": 3.68, "Al220–O282": 2.53, "O237–Al240": 2.46, "O250–Al251": 2.87}}]}}, {"charge": "−1", "formation_energy_eV": {"HSE06": 6.73, "HISS": 7.25, "r²SCAN": 6.16}, "in_HSE06": {"net_spin_moment_mu_B": 0, "atoms": [{"atom": "N286", "bonds_angstrom": {"Al208": 1.749, "Al183": 1.786, "Al251": 1.791}, "bond_angles_degrees": [115.9, 116.5, 124.2], "iao_charge": -1.17}], "new_bonds_angstrom": {"Al183–N286": 1.79, "Al208–N286": 1.75, "Al251–N286": 1.79}, "largest_move_of_a_host_atom_angstrom": {"within 5 Å": 0.1, "beyond": 0.05}, "localised_orbitals": [{"eV": 1.43, "spin": "both", "filling": 1.0, "share_on_the_near_atoms": 0.92, "largest_shares": {"N286": 0.65}}], "included_correction_for_periodic_images_eV": 0.14, "near_atoms_angstrom": {"N286": [0.02], "Al251": [-0.39, -1.72, -0.1], "Al183": [-1.32, 1.16, 0.16], "Al208": [1.63, 0.62, 0.41], "O184": [-1.55, 1.27, -1.83], "O250": [-0.49, -1.73, -2.1], "N11": [-0.48, -1.79, 2.05], "N12": [-1.38, 1.31, 2.13], "N14": [1.75, 0.58, 2.26], "O264": [2.87, -0.55, -0.16], "O216": [-0.79, 2.91, -0.08], "O198": [-2.2, -2.14, -0.21], "O269": [2.07, 2.4], "O285": [0.96, -3.04, -0.15], "Ga29": [1.23, -1.24, 2.73], "Ga26": [-1.76, -0.51, 2.71], "O237": [1.71, 0.33, -2.78]}}, "change of HSE06's formation energy in a cell of twice the area, eV": 0.0, "higher_forms_without_the_electronic_search": {"r²SCAN": [{"eV_higher": 1.26, "net_spin_moment_mu_B": 0, "new_bonds_angstrom": {"Al178–O217": 2.23, "Al183–N286": 1.77, "O184–Al208": 1.77, "Al208–O237": 1.75, "Al208–O250": 1.78, "Al208–N286": 1.74, "Al240–O269": 2.1, "Al251–N286": 1.78}, "broken_bonds_angstrom": {"N14–Al208": 4.6, "Al183–O184": 2.67, "Al195–O237": 2.53, "Al208–O264": 3.9, "Al208–O269": 4.0, "Al220–O282": 2.55, "O237–Al240": 2.6, "O250–Al251": 2.89}}]}}], "to_add_to_HSE06's_formation_energies_eV": {"with N from GaN that is in equilibrium with the element Ga": 1.12, "with O from amorphous Al₂O₃ that is in equilibrium with the element Al": -5.0}, "charges_tried_and_not_held": {"r²SCAN": {"+5": "a hole lay in the stack's own filled states, wholly or in part"}}, "agreement_of_the_functionals": {"formation_energies_of_one_sign": "7 of 7"}, "run_times": ["r²SCAN relaxation in our DFT code, 15 runs (285 atoms): 92 to 976 s each on 16 vCPUs (AMD EPYC, Intel Xeon).", "search of the defect's forms with the learned potential PET-MAD, 2 runs (285 atoms): 206 to 230 s each on 16 vCPUs (Intel Xeon).", "r²SCAN single point with a search for lower states in our DFT code, 4 runs (285 atoms): 141 to 604 s each on 16 vCPUs (AMD EPYC, Intel Xeon).", "r²SCAN rough single points on the proposed forms in our DFT code, 3 runs (285 atoms): 119 to 418 s each on 16 vCPUs (AMD EPYC, Intel Xeon).", "relaxations with a learned potential, and not DFT, 6 runs (285 atoms): 9 to 17 s each on one shared H100.", "HSE06 relaxation in our DFT code, 3 runs (285 atoms): 342 to 893 s each on 16 vCPUs (AMD EPYC, Intel Xeon, Intel Xeon 6975P-C).", "HSE06 single point with a search for lower states in our DFT code, 6 runs (285 atoms): 611 to 2,340 s each on 32 vCPUs (AMD EPYC, AMD EPYC 9755, Intel Xeon).", "HSE06 relaxation in our DFT code (285 atoms): 836 s on 32 vCPUs (Intel Xeon).", "r²SCAN relaxation in our DFT code, 8 runs (285 atoms): 16 to 21 s each on one H100.", "r²SCAN single point with a search for lower states in our DFT code, 2 runs (285 atoms): 15 to 18 s each on one H100.", "HSE06 relaxation in our DFT code, 12 runs (285 to 570 atoms): 23 to 129 s each on one H100.", "HSE06 single point with a search for lower states in our DFT code, 8 runs (285 atoms): 38 to 97 s each on one H100.", "HISS single point with a search for lower states in our DFT code, 4 runs (285 atoms): 55 to 111 s each on one H100.", "HISS single point with a search for lower states in our DFT code, 4 runs (285 atoms): 607 to 1,052 s each on 32 vCPUs (AMD EPYC, Intel Xeon).", "TASK single point with a search for lower states in our DFT code, 4 runs (285 atoms): 15 to 25 s each on one H100.", "TASK single point with a search for lower states in our DFT code, 4 runs (285 atoms): 132 to 561 s each on 16 vCPUs (AMD EPYC, AMD EPYC 9755, Intel Xeon).", "HSE06 relaxation in our DFT code (570 atoms): 684 s on 60 vCPUs (Intel Xeon)."]}